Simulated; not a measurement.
{"formula": "LaYAu2Si2", "space_group": "P-3m1", "property": "relaxed structure and formation energy", "method": {"name": "r²SCAN", "program": "our DFT code", "known_error": "On alloys and other crystals with few anions or none in our tests, it missed measured formation enthalpies by 0.05 eV per atom and volumes by 1.5% on average. Its competing phases and elements may have used any of our builds. Put on one zero, their energies agreed within 0.13 meV per atom in nine of ten, but about one magnetic run in fifty ended in another state."}, "notes": ["The values with spin–orbit coupling rest on a further run, with no atom moved. All the others leave it out. In our tests on six compounds, our DFT code and VASP differed by 0.01 eV per atom on average in the coupling's effect on the formation energy.", "The hull is built from a list of measured and predicted phases of these elements, in the same method. Most of those were relaxed by a learned potential and then loosely by DFT, which in a few left the potential's cell as it was.", "In our tests the cohesive energies of 22 transition metals missed by 0.4 eV per atom on average, and a compound carries its elements' errors in proportion.", "The states at the Fermi level are averaged over about 0.1 eV.", "The formation energy is relative to double hcp La, hcp Y (ferromagnetic in r²SCAN, unlike the real metal; the moments lower that metal by about 40 meV per Y atom), fcc Au and diamond Si.", "Our list of phases has no other structure of this formula, so none was compared."], "structure": {"cell": {"a": 4.315, "c": 8.172}, "sites": [["La", "1a", 0, 0, 0], ["Y", "1b", 0, 0, 0.5], ["Au", "2d", "1/3", "2/3", 0.2715], ["Si", "2d", "1/3", "2/3", 0.7428]], "relaxed_in": "r²SCAN", "before_relaxation": {"source": "a calculated one from the Open Quantum Materials Database", "space_group": "P3m1", "cell": {"a": 4.371, "c": 7.979}, "sites": [["La", "1a", 0, 0, 0], ["Y", "1a", 0, 0, 0.4954], ["Au", "1b", "1/3", "2/3", 0.2804], ["Au", "1c", "2/3", "1/3", 0.7369], ["Si", "1b", "1/3", "2/3", 0.7165], ["Si", "1c", "2/3", "1/3", 0.2365]]}}, "values": {"formation_energy_eV_per_atom": -0.935, "energy_above_hull_meV_per_atom": 0, "cohesive_energy_eV_per_atom": 4.97, "band_gap_eV": 0.0, "states_at_fermi_level_per_eV_per_atom": 0.36, "unenhanced_sommerfeld_coefficient_mJ_per_K2_per_mol_of_atoms": 0.86, "density_g_per_cm3": 8.54, "volume_Å3_per_atom": 21.96, "magnetic_order": "none", "formation_energy_with_spin_orbit_eV_per_atom": -0.965, "band_gap_with_spin_orbit_eV": 0.0, "states_at_fermi_level_with_spin_orbit_per_eV_per_atom": 0.38, "dimensions_of_bonding": 3, "is_polar": false, "nearest_neighbours_Å": {"Au–Si": 2.49, "Y–Au": 3.11, "La–Si": 3.26}, "neighbours": {"La": "6 Si at 3.26 Å and 6 Au at 3.34 Å", "Y": "6 Au at 3.11 Å and 6 Si at 3.18 Å", "Au": "3 Si at 2.49 Å, 3 Y at 3.11 Å and 3 La at 3.34 Å", "Si": "3 Au at 2.49 Å, 3 Y at 3.18 Å and 3 La at 3.26 Å"}, "lowest_mixture_of_other_formulas": [{"formula": "LaAuSi", "space_group": "P6_3/mmc", "share_of_atoms": 0.5, "formation_energy_eV_per_atom": -0.94, "structure_is_by_analogy": true}, {"formula": "YAuSi", "space_group": "P6_3mc", "share_of_atoms": 0.5, "formation_energy_eV_per_atom": -0.918, "structure_is_from": "the Materials Project"}], "energy_above_that_mixture_meV_per_atom": -6}, "notes_on_the_results": {"notes": ["DFT reaches this structure both by itself and after a learned potential has taken the relaxation's first steps. No distortion of lower symmetry was looked for, except any that an order of spins or orbitals brings, so the crystal may be unstable against one.", "The crystal's relaxation began in space group P3m1 with 6 atoms in the primitive cell, and ended within 0.03 Å of the higher symmetry of space group P-3m1.", "The relaxed crystal is itself among the listed phases, one from OQMD.", "No lower state came from starting with parallel spins."]}, "run_times": {"relaxation_and_ground_state": ["The learned potential PET-MAD, first guess at the structure, which DFT may not use (6 atoms): 13 s on 4 vCPUs (AMD EPYC).", "Our DFT code, r²SCAN single point, 5 runs (6 atoms): from 6 s (288 k-points, light settings) to 10 s (288 k-points, spin-polarised, light settings) on 4 vCPUs (AMD EPYC), summing to 41 s.", "Our DFT code, r²SCAN relaxation, 4 runs (6 atoms): from 15 s (144 k-points, 5 steps) to 26 s (375 k-points, 7 steps) on 4 vCPUs (AMD EPYC), summing to 84 s.", "Our DFT code, r²SCAN relaxation (6 atoms, 882 k-points, 7 steps): 21 s on 16 vCPUs (AMD EPYC).", "Our DFT code, r²SCAN single point with band energies (6 atoms, 405 k-points, bands at 208 k-points): 16 s on 4 vCPUs (AMD EPYC).", "Our DFT code, r²SCAN single point with density of states (6 atoms, 196 k-points, 1,568-point k-mesh for the density of states): 11 s on 4 vCPUs (AMD EPYC).", "Our DFT code, r²SCAN+SOC single point with density of states (6 atoms, 196 k-points, 1,568-point k-mesh for the density of states): 17 s on 16 vCPUs (AMD EPYC).", "Together these used 21 vCPU-minutes."]}}